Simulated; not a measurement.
{"formula": "CuC5O2N2H3Br", "space_group": "Pmc2_1", "property": "phonon spectrum", "method": {"name": "harmonic phonons by finite displacements in r²SCAN+rVV10", "program": "Our DFT code for the forces and phonopy 4.13 for the interpolation, with our own scripts for the force constants and sums", "known_error": "In our tests of r²SCAN, 11 of 136 crystals with a measured structure had an imaginary mode, and in 7 crystals whose lowest mode was at 20i to 73i cm⁻¹, VASP's lay within 9 cm⁻¹ of it."}, "notes": ["The force constants are from frozen waves at 8 distinct wavevectors, on a superlattice that is at least 11 Å across.", "The electrons are smeared by 0.15 eV, which weakens any anomaly that comes from the Fermi surface.", "The zone's boundary is listed only where a wave doubles the cell.", "The k-points can move a metal's low modes far: in our tests a denser mesh raised one by half in one metal, and made a large imaginary one real in another.", "The spectrum is that of this magnetic state, and weak moments that the real metal lacks could hide an instability.", "The dispersion's lines are in the reciprocal axes of the conventional cell, and run from Γ up to the wave that doubles the primitive cell. A point with * is interpolated, which is least sure for the lowest branches, and can make a real mode imaginary.", "A negative frequency is an imaginary one.", "Wavevectors q are in the reciprocal axes of the conventional cell.", "The remaining notes are on the crystal's structure and ground state.", "r²SCAN binds monovalent Cu in oxides too weakly against divalent Cu and the metal, by about 0.1 eV for each Cu atom in our test against measurement. So it makes Cu₂O unstable against CuO and Cu, though the real one is stable. r²SCAN binds monovalent Cu in halides too weakly against divalent Cu and the metal, by 0.3 to 0.5 eV for each Cu atom in our tests against measurement. So it makes the real CuCl, CuBr and CuI unstable, and halides with less Cu too stable.", "Without a U, r²SCAN+rVV10 can turn an insulating salt or complex with moments into a metal.", "r²SCAN+rVV10 can give a metal moments that are too large, or that the real one lacks, and can choose the wrong order."], "caution": "Some of these results are doubtful; see the notes after them.", "structure": {"cell": {"a": 5.634, "b": 6.397, "c": 9.296}, "sites": [["Cu", "2a", 0, -0.0101, 0], ["C", "2b", 0.5, 0.0899, 0.0311], ["C", "2b", 0.5, 0.1224, 0.4627], ["C", "2b", 0.5, 0.4601, 0.1633], ["C", "4c", 0.2929, 0.3609, 0.1268], ["O", "4c", 0.2994, 0.2021, 0.4387], ["N", "4c", 0.2908, 0.1759, 0.0606], ["H", "2b", 0.5, 0.3911, 0.7184], ["H", "4c", 0.129, 0.4354, 0.1535], ["Br", "2a", 0, 0.1735, 0.7534]], "relaxed_in": "r²SCAN+rVV10", "starting_structure": "a measured one from the Crystallography Open Database"}, "values": {"has_imaginary_modes": true, "most_imaginary_frequency_cm-1": -276, "most_imaginary_at": "q = (0, 1/2, 0)", "highest_frequency_cm-1": 3374, "optical_frequencies_at_gamma_cm-1": [-276, -276, -172, -169, 46, 52, 58, 66, 86, 87, 87, 107, 116, 135, 159, 167, 183, 191, 195, 199, 201, 213, 213, 217, 218, 296, 297, 376, 377, 408, 408, 439, 442, 551, 551, 662, 662, 671, 675, 714, 715, 811, 813, 840, 841, 843, 843, 863, 863, 1006, 1007, 1048, 1049, 1108, 1108, 1192, 1192, 1206, 1206, 1249, 1250, 1327, 1327, 1387, 1390, 1443, 1443, 1460, 1460, 1564, 1565, 1616, 1617, 1638, 1638, 3217, 3217, 3328, 3328, 3372, 3372], "frequencies_at_zone_boundary_cm-1": {"q = (0, 1/2, 0)": [-276, -275, -174, -171, 32, 37, 40, 47, 48, 59, 66, 70, 80, 88, 88, 114, 140, 158, 173, 190, 193, 195, 200, 202, 209, 210, 217, 219, 297, 297, 377, 381, 408, 408, 437, 440, 550, 551, 662, 662, 676, 678, 714, 716, 809, 810, 839, 840, 843, 845, 863, 863, 1007, 1007, 1048, 1049, 1108, 1108, 1192, 1192, 1206, 1206, 1250, 1251, 1327, 1327, 1389, 1393, 1443, 1444, 1460, 1460, 1563, 1565, 1616, 1617, 1638, 1640, 3217, 3217, 3328, 3328, 3372, 3372], "q = (0, 1/2, 1/2)": [-276, -276, -172, -172, 41, 41, 42, 42, 62, 62, 74, 74, 85, 85, 101, 101, 156, 156, 176, 176, 195, 195, 201, 201, 210, 210, 218, 218, 297, 297, 379, 379, 408, 408, 438, 438, 551, 551, 662, 662, 677, 677, 715, 715, 810, 810, 839, 839, 845, 845, 863, 863, 1007, 1007, 1049, 1049, 1108, 1108, 1192, 1192, 1206, 1206, 1251, 1251, 1327, 1327, 1390, 1390, 1443, 1443, 1460, 1460, 1564, 1564, 1617, 1617, 1639, 1639, 3217, 3217, 3328, 3328, 3373, 3373], "q = (0, 0, 1/2)": [-276, -276, -170, -170, 27, 27, 28, 28, 58, 58, 80, 80, 93, 93, 111, 111, 153, 153, 173, 173, 193, 193, 200, 200, 212, 212, 218, 218, 297, 297, 377, 377, 408, 408, 440, 440, 551, 551, 662, 662, 674, 674, 714, 714, 812, 812, 840, 840, 843, 843, 863, 863, 1007, 1007, 1048, 1048, 1108, 1108, 1192, 1192, 1206, 1206, 1249, 1249, 1327, 1327, 1389, 1389, 1443, 1443, 1460, 1460, 1565, 1565, 1616, 1616, 1638, 1638, 3217, 3217, 3328, 3328, 3372, 3372], "q = (1/2, 1/2, 0)": [-178, -174, -159, -85, -74, -68, -13, 53, 56, 75, 84, 111, 116, 125, 140, 147, 150, 154, 162, 166, 197, 199, 201, 207, 226, 235, 269, 269, 276, 281, 325, 326, 439, 441, 441, 441, 564, 566, 631, 633, 703, 704, 709, 711, 783, 784, 835, 837, 838, 839, 948, 949, 983, 984, 1041, 1041, 1079, 1079, 1124, 1125, 1206, 1207, 1270, 1274, 1332, 1333, 1370, 1373, 1444, 1444, 1486, 1489, 1568, 1576, 1592, 1592, 1648, 1651, 3216, 3216, 3328, 3329, 3374, 3374], "q = (1/2, 1/2, 1/2)": [-176, -176, -81, -81, -80, -80, -38, -38, 64, 64, 97, 97, 127, 127, 146, 146, 146, 146, 166, 166, 198, 198, 205, 205, 229, 229, 269, 269, 278, 278, 326, 326, 440, 440, 441, 441, 565, 565, 632, 632, 703, 703, 710, 710, 784, 784, 837, 837, 838, 838, 949, 949, 983, 983, 1041, 1041, 1079, 1079, 1124, 1124, 1206, 1206, 1272, 1272, 1333, 1333, 1372, 1372, 1444, 1444, 1488, 1488, 1573, 1573, 1592, 1592, 1649, 1649, 3216, 3216, 3329, 3329, 3374, 3374], "q = (1/2, 0, 0)": [-171, -171, -161, -88, -78, -73, -32, 54, 64, 75, 91, 98, 118, 127, 134, 145, 149, 153, 164, 166, 199, 200, 207, 209, 228, 235, 269, 270, 275, 281, 325, 325, 440, 441, 442, 442, 565, 566, 624, 627, 703, 703, 709, 711, 789, 790, 835, 835, 837, 838, 948, 949, 983, 984, 1040, 1041, 1079, 1080, 1124, 1126, 1206, 1207, 1269, 1271, 1331, 1332, 1370, 1370, 1444, 1444, 1485, 1489, 1571, 1579, 1592, 1592, 1649, 1649, 3216, 3216, 3328, 3329, 3374, 3374], "q = (1/2, 0, 1/2)": [-171, -171, -85, -85, -84, -84, -48, -48, 65, 65, 100, 100, 127, 127, 142, 142, 145, 145, 167, 167, 201, 201, 207, 207, 230, 230, 269, 269, 278, 278, 325, 325, 441, 441, 441, 441, 565, 565, 626, 626, 703, 703, 711, 711, 790, 790, 835, 835, 837, 837, 949, 949, 983, 983, 1041, 1041, 1079, 1079, 1125, 1125, 1207, 1207, 1270, 1270, 1331, 1331, 1370, 1370, 1444, 1444, 1488, 1488, 1577, 1577, 1592, 1592, 1649, 1649, 3216, 3216, 3328, 3328, 3374, 3374]}, "dispersion_cm-1": {"(ζ, 0, 0)": {"ζ = 0": [-276, -276, -172, -169, 0, 0, 0, 46, 52, 59, 66, 86, 87, 87, 107, 116, 135, 159, 167, 183, 191, 195, 199, 201, 213, 213, 217, 218, 296, 297, 376, 377, 407, 408, 439, 442, 551, 551, 662, 662, 671, 675, 714, 715, 811, 813, 840, 841, 843, 843, 863, 863, 1006, 1007, 1048, 1049, 1108, 1108, 1192, 1192, 1206, 1206, 1249, 1250, 1327, 1327, 1387, 1390, 1443, 1443, 1460, 1460, 1564, 1565, 1616, 1617, 1638, 1638, 3217, 3217, 3328, 3328, 3372, 3372], "ζ = 1/4*": [-241, -241, -144, -115, -63, 7, 52, 59, 67, 79, 84, 100, 104, 116, 134, 138, 141, 150, 165, 170, 192, 193, 205, 209, 220, 220, 224, 228, 310, 311, 329, 331, 429, 429, 440, 442, 557, 558, 646, 650, 681, 683, 709, 710, 795, 796, 837, 837, 839, 840, 909, 910, 999, 999, 1045, 1045, 1103, 1104, 1145, 1146, 1209, 1209, 1260, 1261, 1329, 1330, 1378, 1380, 1445, 1446, 1472, 1473, 1566, 1572, 1606, 1606, 1643, 1643, 3217, 3217, 3328, 3329, 3373, 3373], "ζ = 1/2": [-171, -171, -161, -88, -78, -73, -32, 54, 64, 75, 91, 98, 118, 127, 134, 145, 149, 153, 164, 166, 199, 200, 207, 209, 228, 235, 269, 270, 275, 281, 325, 325, 440, 441, 442, 442, 565, 566, 624, 627, 703, 703, 709, 711, 789, 790, 835, 835, 837, 838, 948, 949, 983, 984, 1040, 1041, 1079, 1080, 1124, 1126, 1206, 1207, 1269, 1271, 1331, 1332, 1370, 1370, 1444, 1444, 1485, 1489, 1571, 1579, 1592, 1592, 1649, 1649, 3216, 3216, 3328, 3329, 3374, 3374]}, "(0, ζ, 0)": {"ζ = 0": [-276, -276, -172, -169, 0, 0, 0, 46, 52, 59, 66, 86, 87, 87, 107, 116, 135, 159, 167, 183, 191, 195, 199, 201, 213, 213, 217, 218, 296, 297, 376, 377, 407, 408, 439, 442, 551, 551, 662, 662, 671, 675, 714, 715, 811, 813, 840, 841, 843, 843, 863, 863, 1006, 1007, 1048, 1049, 1108, 1108, 1192, 1192, 1206, 1206, 1249, 1250, 1327, 1327, 1387, 1390, 1443, 1443, 1460, 1460, 1564, 1565, 1616, 1617, 1638, 1638, 3217, 3217, 3328, 3328, 3372, 3372], "ζ = 1/4*": [-276, -275, -173, -170, 16, 24, 41, 48, 50, 60, 65, 74, 84, 86, 96, 117, 138, 159, 169, 188, 191, 194, 199, 201, 210, 212, 217, 219, 297, 297, 376, 379, 407, 408, 438, 441, 551, 551, 662, 662, 674, 676, 714, 715, 810, 812, 839, 840, 843, 844, 863, 863, 1007, 1007, 1048, 1049, 1108, 1108, 1192, 1192, 1206, 1206, 1249, 1250, 1327, 1327, 1388, 1391, 1443, 1444, 1460, 1460, 1564, 1565, 1616, 1617, 1638, 1639, 3217, 3217, 3328, 3329, 3372, 3372], "ζ = 1/2": [-276, -275, -174, -171, 32, 37, 40, 47, 48, 59, 66, 70, 80, 88, 88, 114, 140, 158, 173, 190, 193, 195, 200, 202, 209, 210, 217, 219, 297, 297, 377, 381, 408, 408, 437, 440, 550, 551, 662, 662, 676, 678, 714, 716, 809, 810, 839, 840, 843, 845, 863, 863, 1007, 1007, 1048, 1049, 1108, 1108, 1192, 1192, 1206, 1206, 1250, 1251, 1327, 1327, 1389, 1393, 1443, 1444, 1460, 1460, 1563, 1565, 1616, 1617, 1638, 1640, 3217, 3217, 3328, 3328, 3372, 3372]}, "(0, 0, ζ)": {"ζ = 0": [-276, -276, -172, -169, 0, 0, 0, 46, 52, 59, 66, 86, 87, 87, 107, 116, 135, 159, 167, 183, 191, 195, 199, 201, 213, 213, 217, 218, 296, 297, 376, 377, 407, 408, 439, 442, 551, 551, 662, 662, 671, 675, 714, 715, 811, 813, 840, 841, 843, 843, 863, 863, 1006, 1007, 1048, 1049, 1108, 1108, 1192, 1192, 1206, 1206, 1249, 1250, 1327, 1327, 1387, 1390, 1443, 1443, 1460, 1460, 1564, 1565, 1616, 1617, 1638, 1638, 3217, 3217, 3328, 3328, 3372, 3372], "ζ = 1/4*": [-276, -276, -172, -169, 12, 14, 33, 39, 44, 67, 72, 85, 88, 90, 105, 116, 142, 158, 168, 180, 192, 194, 199, 201, 212, 213, 217, 218, 296, 297, 376, 377, 408, 408, 439, 441, 551, 551, 662, 662, 672, 675, 714, 715, 811, 812, 840, 840, 843, 843, 863, 863, 1007, 1007, 1048, 1049, 1108, 1108, 1192, 1192, 1206, 1206, 1249, 1250, 1327, 1327, 1388, 1390, 1443, 1443, 1460, 1460, 1565, 1565, 1616, 1617, 1638, 1638, 3217, 3217, 3328, 3328, 3372, 3372], "ζ = 1/3*": [-276, -276, -171, -170, 17, 18, 35, 39, 43, 67, 74, 84, 91, 91, 106, 115, 146, 157, 169, 178, 192, 194, 199, 201, 212, 213, 218, 218, 297, 297, 376, 377, 408, 408, 439, 441, 551, 551, 662, 662, 673, 675, 714, 715, 811, 812, 840, 840, 843, 843, 863, 863, 1007, 1007, 1048, 1049, 1108, 1108, 1192, 1192, 1206, 1206, 1249, 1249, 1327, 1327, 1388, 1389, 1443, 1443, 1460, 1460, 1565, 1565, 1616, 1617, 1638, 1638, 3217, 3217, 3328, 3328, 3372, 3372], "ζ = 1/2": [-276, -276, -170, -170, 27, 27, 28, 28, 58, 58, 80, 80, 93, 93, 111, 111, 153, 153, 173, 173, 193, 193, 200, 200, 212, 212, 218, 218, 297, 297, 377, 377, 408, 408, 440, 440, 551, 551, 662, 662, 674, 674, 714, 714, 812, 812, 840, 840, 843, 843, 863, 863, 1007, 1007, 1048, 1048, 1108, 1108, 1192, 1192, 1206, 1206, 1249, 1249, 1327, 1327, 1389, 1389, 1443, 1443, 1460, 1460, 1565, 1565, 1616, 1616, 1638, 1638, 3217, 3217, 3328, 3328, 3372, 3372]}}, "density_of_states": {"bin_width_cm-1": 200, "percent_of_modes": [20, 12, 7, 9, 9, 8, 10, 8, 4, 0, 0, 0, 0, 0, 0, 0, 7], "percent_imaginary": 6.3}, "mean_frequency_cm-1": null, "zero_point_energy_meV_per_atom": null, "vibrational_entropy_J_per_K_mol_atoms": null, "isochoric_heat_capacity_J_per_K_mol_atoms": null}, "ground_state": {"method": "r²SCAN+rVV10", "program": "our DFT code", "energy_above_hull_meV_per_atom": 249, "magnetic_order": "ferromagnetic", "kind_of_order_is_decided_in_this_method": false}, "notes_on_the_results": {"notes": ["The imaginary modes weren't calculated again with more k-points, although too few can make one where the bands are steep.", "There are imaginary modes at 8 of the 8 wavevectors that were calculated. The lowest calculated mode is 276i cm⁻¹ at q = (0, 1/2, 0). It has 53% of its kinetic energy on C and 38% on H. H moves furthest. So in r²SCAN the crystal would distort at 0 K, but that functional can invent such a mode in a magnetic metal. In our test it gave a stable ferromagnet (hcp Co) a mode of about 250i cm⁻¹ in two codes, where PBEsol has a real one at 266 cm⁻¹.", "The sums over the modes don't count as values, since they need every mode to be real. With every imaginary mode, which is 6.3% of all, taken as a real one of the same size, the sums over the zone give a mean frequency of 872 cm⁻¹, a zero-point energy of 162.2 meV per atom, and at 298 K an entropy of 15.0 and a heat capacity of 12.2 J/(K·mol of atoms). The lowest gap in the spectrum runs from 381 to 407 cm⁻¹.", "The forces are those of its calculated ferromagnetic order at 0 K.", "The remaining notes are on the crystal's structure and ground state.", "Its cell's a ends 6% longer than in the measured structure from which it began, which is beyond the usual error.", "The magnetic order is undecided, since the lowest states are too close to rank with confidence.", "The ground state's Fermi level lies about 0.5 eV below a gap of about 1.0 eV, with 2 holes between them for every 28 atoms."]}, "run_times": {"this_property": ["Our DFT code, r²SCAN+rVV10 single point, 209 runs (spin-polarised): from 23 s (28 atoms, 128 k-points) to 5.2 min (56 atoms, 64 k-points) on 16 vCPUs, summing to 4.4 h.", "phonopy, phonon spectrum and thermal properties from given force constants (28 atoms): 2 s on 4 vCPUs (AMD EPYC).", "phonopy, phonon density of states from given force constants (28 atoms): 2 s on 4 vCPUs (AMD EPYC).", "phonopy, phonon dispersion from given force constants (28 atoms): 2 s on 4 vCPUs (AMD EPYC).", "Together these used 71 vCPU-hours."]}}